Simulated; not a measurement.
{"formula": "RbGeVSe3", "space_group": "P2_1/m", "property": "refractive index and optical absorption", "method": {"name": "r²SCAN+rVV10 by independent particles, moved to HSE06's gap, without excitons, local fields, phonons or spin–orbit coupling", "program": "dft", "known_error": "We have no test on magnets, and in our tests on 54 other crystals with direct gaps over 1.2 eV, it missed the refractive index measured below the gap by 3% on average."}, "notes": ["In a magnet one shift for all transitions is crude, and those within an ion's own shell, which colour many such crystals, are missing.", "HSE06 can open a false gap in a magnetic chalcogenide, pnictide or intermetallic compound of V, Cr, Fe, Co or Ni that is really a metal, or make a real gap far too wide: in one of our tests three times the measured one.", "The onsets share the error of HSE06's gap. In our tests on 44 magnetic insulators of 3d metals, HSE06 missed the measured gap, mostly an edge of absorption, by 0.7 eV on average, and was usually too wide.", "Coordinates of k are in the reciprocal axes of the conventional cell.", "The remaining notes are on the crystal's structure and ground state.", "r²SCAN+rVV10 can choose the wrong magnetic order, or give one to a crystal that really has none."], "caution": "The crystal's structure or ground state is in some doubt; see the notes after the results.", "values": {"refractive_index_at_long_wavelengths": 3.58, "electronic_permittivity": 12.8, "refractive_index_at_589_nm": 2.83, "refractive_index_at_589_nm_by_polarisation": {"along b": 2.81, "at 27° from a": 3.0, "at 50° from c": 2.95}, "birefringence_at_long_wavelengths": 1.424, "birefringence_at_589_nm": 0.192, "abbe_number": null, "onset_of_direct_absorption_at_1_per_μm_eV": 0.27, "onset_above_band_gap_eV": 0.16, "onset_of_direct_absorption_at_10_per_μm_eV": 1.43, "direct_absorption_at_589_nm_per_μm": 23, "efficiency_of_an_ideal_solar_cell_0.5_μm_thick_by_direct_absorption_percent": 0.2}, "structure": {"cell": {"a": 8.551, "b": 3.8, "c": 10.493, "beta": 113.11}, "sites": [["Rb", "2e", 0.058, 0.25, 0.2695], ["Ge", "2e", 0.428, 0.25, 0.558], ["V", "2e", 0.5248, 0.25, 0.1324], ["Se", "2e", 0.2947, 0.25, 0.9031], ["Se", "2e", 0.6371, 0.25, 0.7933], ["Se", "2e", 0.749, 0.25, 0.4016]], "relaxed_in": "r²SCAN+rVV10", "starting_structure": "a calculated one from the Open Quantum Materials Database"}, "ground_state": {"method": "r²SCAN+rVV10", "program": "dft", "energy_above_hull_meV_per_atom": 31, "magnetic_order": "ferromagnetic", "kind_of_order_is_decided_in_this_method": false}, "notes_on_the_results": {"notes": ["Every transition is moved up by 0.01 eV, which makes the least direct gap 0.25 eV, as in HSE06. The band gap in HSE06 is 0.11 eV, and without a phonon or the flip of a spin nothing is absorbed between the two.", "The transition across r²SCAN+rVV10's least direct gap, at a point near k = (0.49, 0.1, 0), is weak: its Kane energy 2|p|²/m is 0.15 eV, as a mean over polarisations. The first transition at that point whose mean Kane energy is 1 eV or more lies 1.20 eV higher.", "Some polarisation reaches 1 per μm at 0.25 eV, and at 0.40 eV all of them do, a spread of 0.15 eV. The first polarisation lies along c and the last nearly perpendicular to the bc plane, 85° apart.", "Up to 7 eV, the mean ε₂, smoothed by 0.1 eV, has peaks of 4.6 at 0.4 eV, 6.8 at 1.9 eV and 9.6 at 4.2 eV.", "Light of 589 nm lies above the direct gap, so the index there is the real part of a complex one, which we haven't tested and which can change fast with the wavelength. The mean index doesn't rise from 656 nm to 486, where it is 3.32 and 3.09, so it has no Abbe number.", "Sunlight (AM1.5G) offers 69.0 mA/cm² above the band gap of 0.11 eV, of which a film 500 nm thick on a mirror, with no reflection at its front, absorbs 64.4 by direct transitions. With only the radiative loss of a perfect absorber with that gap, a film's efficiency would be 0.2%.", "The remaining notes are on the crystal's structure and ground state.", "The magnetic order is undecided, since the lowest states are too close to rank with confidence.", "Calculated moments can open a gap as narrow as this crystal's in one that is really a metal, as r²SCAN's do in TaSe₂, though a real gap may also be wider."]}, "run_times": {"this_property": ["HSE06 single point with band energies, 3 runs (12 atoms, 30 k-points, spin-polarised): from 1.8 min (bands at 5 k-points) to 2.7 min (bands at 11 k-points) on 16 vCPUs (Intel Xeon), summing to 6.9 min.", "PBEsol+U single point, 2 runs (12 atoms, 12 k-points, spin-polarised): 10 to 19 s each on 4 vCPUs (Intel Xeon).", "PBEsol+U search for the lowest filling of the orbitals (12 atoms, 12 k-points, spin-polarised, light settings): 48 s on 4 vCPUs (Intel Xeon).", "r²SCAN+rVV10 single point with independent-particle optics (12 atoms, 120 k-points, 60-point k-mesh for the optics, 153 bands, k·p interpolation between the k-points, spin-polarised): 75 s on 16 vCPUs (Intel Xeon).", "r²SCAN+rVV10 single point with independent-particle optics (12 atoms, 120 k-points, 1 k-point for the optics, 26 empty bands, spin-polarised): 75 s on 16 vCPUs (Intel Xeon).", "Together these used 2.6 vCPU-hours."]}}